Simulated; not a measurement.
{"formula": "BaO", "space_group": "Fm-3m", "property": "the electronic and static permittivities, Born charges and optical vibrations at Γ", "method": {"name": "the dielectric response, starting from the crystal as relaxed in PBE0", "program": "our DFT code", "run_in": "PBE0", "as_run": ["Our DFT code calculated the response to a field and the vibrations at Γ by perturbation theory in PBE0, for the relaxed crystal."], "by_quantity": ["birefringence: PBE0, of the electrons alone, at long wavelengths; in size", "refractive index: PBE0, of the electrons alone, at long wavelengths"], "in_general": "Perturbation theory gives the electronic permittivity and, except in most magnets, the Born charges. Where it can't take the ground state's functional, another stands in. Harmonic vibrations give the ions' part. Against measurements, r²SCAN's electronic permittivity was typically 5% off (HSE06's 2%), at worst 31% high or 66% low, and the top frequency 3%. Across 120 crystals, r²SCAN's static permittivity was typically 4% off below 20, and 21% above. Our DFT code gives the electrons' response and force constants. A repeat uses VASP. Our own scripts take slopes where runs give only forces or Berry phases, impose symmetry and sum rules, find the modes, and apply Gonze and Lee's formulas."}, "notes": ["Our DFT code calculated the response to a field and the vibrations at Γ by perturbation theory in PBE0, for the relaxed crystal."], "structure": {"cell": {"a": 5.531}, "sites": [["Ba", "4a", 0, 0, 0], ["O", "4b", 0.5, 0.5, 0.5]], "relaxed_in": "PBE0", "starting_structure": "a measured one from the Crystallography Open Database"}, "values": {"electronic_permittivity": 3.65, "static_permittivity": 61.4, "refractive_index": 1.911, "birefringence": 0, "lowest_optical_vibration_at_Γ_in_cm⁻¹": 100, "highest_vibration_at_Γ_without_the_longitudinal_shift_in_cm⁻¹": 100, "highest_vibration_at_Γ_with_the_longitudinal_shift_in_cm⁻¹": 411}, "notes_on_the_results": {"notes": ["Electronic permittivity ε∞, with the ions held: 3.65. Well below the gap and above the vibrations, the mean gives a refractive index of 1.911.", "Born charges in e, as means over directions: Ba +2.67, O −2.67.", "Static permittivity, with the ions free and the cell held: 61.4. The ions' part comes from the vibration at 100 cm⁻¹, whose kinetic energy is 90% O and 10% Ba.", "Optical vibrations at Γ, without the longitudinal shift, in cm⁻¹: 100* (×3). Those marked * are infrared-active. With the field that a long polar wave brings, the highest frequency in any direction is 411 cm⁻¹."]}, "run_times": {"this_calculation": ["Our DFT code, PBE0 DFPT Γ-point phonons with their ground state (2 atoms, 7×7×7 k-mesh): 54 s on 16 vCPUs (Intel Xeon).", "Our DFT code, PBE0 single point (2 atoms, 5×5×5 k-mesh): 9 s on 16 vCPUs (Intel Xeon).", "Our DFT code, PBE0 DFPT permittivity and Born charges with their ground state (2 atoms, 5×5×5 k-mesh): 10 s on 16 vCPUs (Intel Xeon).", "Together these used 19 vCPU-minutes."]}}